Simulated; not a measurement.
{"formula": "SrCo2F6", "space_group": "P-31m", "property": "lattice thermal conductivity", "of": {"temperature_K": 300}, "method": {"name": "the phonons' Boltzmann equation with three-phonon, four-phonon and isotope scattering but none by spins, and wave-like tunnelling between branches, on forces from r²SCAN+U", "program": "The DFT code, phono3py 4.13 and FourPhonon 1.3, with our own scripts for the force constants", "known_error": "In our test of r²SCAN near 300 K on 44 crystals that are bonded in three dimensions, it lay typically 13% above single crystals' measured values and 50% above polycrystals', and one in ten was off by a factor of 2. None of those was a metal or a magnet, or held hydrogen."}, "notes": ["The crystal is taken as perfectly ordered, and any mixing of its elements on one kind of site, as in a solid solution, would usually lower the conductivity, and greatly if their masses differ widely.", "The conductivity is a mean over directions, for the perfect lattice as it is at 0 K, whether or not that survives to this temperature.", "The force constants were fitted to the forces in 100 randomly displaced supercells, with Born charges found by perturbation theory with PBEsol+U, on the crystal as relaxed in that, with a U of 3.32 eV on Co.", "The forces are those of the ferromagnetic state that was calculated, at 0 K. Heat that the spins carry is left out, and so is their scattering of phonons. That scattering would lower the lattice's part, above all where the spins are disordered. In our test at 300 K, MnF₂, MnO and MnTe, and NiO and Fe₂O₃ with a U, came out at 0.7 to 1.4 times their measured conductivities, but Cr₂O₃ at 3.4 times.", "The strongest bonds set the cubic forces' share, which says little of a loosely held atom.", "The carriers' medians are weighted by the heat that each mode carries, and that of the free path needn't be the product of the other two. These medians follow whichever modes still carry the heat, so more scattering can raise them.", "Branches are counted from the lowest at each wavevector.", "The phonons' mesh has 1,331 wavevectors, and a listed mode's share of the heat is that of all its equivalent wavevectors together. The modes nearest Γ also stand for the longer waves that the mesh misses, so their shares, and those of the lowest frequencies, depend on the mesh.", "Tunnelling between branches is in the conductivity, and is left out of the shares of the heat and of the medians.", "The heat capacity and the diffusivity too are the vibrations' alone.", "Wavevectors q are in the reciprocal axes of the conventional cell.", "The remaining notes are on the crystal's structure and ground state.", "In our tests on five chlorides and bromides, the gap in r²SCAN with a U was up to 1.5 eV too narrow. We have tested no fluoride, whose gap may be several eV too narrow.", "r²SCAN+U can choose the wrong magnetic order, or give one to a crystal that really has none."], "caution": "The crystal's structure or ground state is in some doubt; see the notes after the results.", "structure": {"cell": {"a": 5.37, "c": 5.166}, "sites": [["Sr", "1a", 0, 0, 0], ["Co", "2d", "1/3", "2/3", 0.5], ["F", "6k", 0.358, 0, 0.2881]], "relaxed_in": "r²SCAN+U (U = 2.3 eV on Co)", "starting_structure": "a calculated one from the Alexandria database"}, "values": {"conductivity_W_per_m_K": 3.6, "conductivity_by_axis_W_per_m_K": {"a": 3.9, "b": 3.9, "c": 3.1}, "isotopically_pure_conductivity_W_per_m_K": 3.6, "conductivity_in_100_nm_grains_W_per_m_K": 2.8, "conductivity_by_axis_within_one_100_nm_grain_W_per_m_K": {"a": 3.0, "b": 3.0, "c": 2.5}, "frequency_below_which_heat_is_carried_in_100_nm_grains_cm-1": {"50%": 64, "90%": 175}, "percent_of_heat_by_the_lowest_three_branches_in_100_nm_grains": 70, "lattice_thermal_diffusivity_mm2_per_s": 1.4, "isochoric_heat_capacity_MJ_per_m3_K": 2.53, "heat_carriers": {"median_free_path_nm": 16, "median_speed_km_per_s": 2.5, "median_lifetime_ps": 5.8, "percent_of_heat_capacity_that_carries_half_the_heat": 1.3}, "frequency_below_which_heat_is_carried_cm-1": {"50%": 55, "90%": 146}, "percent_of_heat_by_frequency_cm-1": {"0 to 25": 16, "25 to 50": 30, "50 to 75": 23, "75 to 100": 11, "100 to 125": 7, "125 to 150": 4, "150 to 175": 2, "175 to 200": 1, "200 to 225": 2, "over 225": 4}, "percent_of_heat_by_branch": {"1": 25, "2": 29, "3": 23, "4": 4, "5": 2, "6": 4, "7 to 27": 14}, "modes_that_carry_the_most_heat": [{"branch": 3, "at": "q = (1/11, 0, 0)", "equivalent_wavevectors": 6, "frequency_cm-1": 34, "speed_km_per_s": 5.2, "lifetime_ps": 26, "percent_of_heat": 5.5}, {"branch": 2, "at": "q = (1/11, 0, 1/11)", "equivalent_wavevectors": 12, "frequency_cm-1": 23, "speed_km_per_s": 3.3, "lifetime_ps": 29, "percent_of_heat": 4.3}, {"branch": 1, "at": "q = (1/11, 0, 1/11)", "equivalent_wavevectors": 12, "frequency_cm-1": 18, "speed_km_per_s": 2.3, "lifetime_ps": 56, "percent_of_heat": 4.2}, {"branch": 2, "at": "q = (1/11, 0, 0)", "equivalent_wavevectors": 6, "frequency_cm-1": 21, "speed_km_per_s": 3.2, "lifetime_ps": 44, "percent_of_heat": 3.6}, {"branch": 3, "at": "q = (1/11, 0, 1/11)", "equivalent_wavevectors": 12, "frequency_cm-1": 46, "speed_km_per_s": 4.9, "lifetime_ps": 9.3, "percent_of_heat": 3.1}, {"branch": 2, "at": "q = (2/11, 0, 1/11)", "equivalent_wavevectors": 12, "frequency_cm-1": 39, "speed_km_per_s": 3.3, "lifetime_ps": 14, "percent_of_heat": 1.7}, {"branch": 1, "at": "q = (1/11, 0, 0)", "equivalent_wavevectors": 6, "frequency_cm-1": 13, "speed_km_per_s": 2.0, "lifetime_ps": 47, "percent_of_heat": 1.5}, {"branch": 3, "at": "q = (1/11, 1/11, 0)", "equivalent_wavevectors": 6, "frequency_cm-1": 59, "speed_km_per_s": 5.2, "lifetime_ps": 8.6, "percent_of_heat": 1.4}], "heat_capacity_weighted_anharmonic_linewidth_percent_of_frequency": 3.4, "cubic_forces_at_classical_thermal_displacements_percent_of_harmonic": 23, "four_phonon_percent_of_heat_carrying_phonons_scattering": 12, "tunnelling_percent_of_conductivity": 10}, "ground_state": {"method": "r²SCAN+U", "program": "dft", "energy_above_hull_meV_per_atom": 27, "magnetic_order": "ferromagnetic", "kind_of_order_is_decided_in_this_method": false}, "notes_on_the_results": {"notes": ["The conductivity would be 12% higher without four-phonon scattering, and unchanged in the relaxation-time approximation.", "Our own correction for the longest sound waves, which phono3py's mesh samples poorly, gives 10% of the conductivity.", "The grains' walls are taken to scatter every phonon. The conductivity in grains includes 0.35 W/(m K) of tunnelling, which was calculated again with the walls' scattering added to the modes' widths. The values by axis within one grain include tunnelling.", "Tunnelling isn't calculated again for the mean values without four-phonon scattering and with one isotope of each element, but is held at 0.35 W/(m K).", "By the fitted force constants, the lowest optical mode at Γ is 91 cm⁻¹, with 68% of its kinetic energy on F and 32% on Sr; and the lowest mode of the waves that double the cell, at L, is 30 cm⁻¹, moving the atoms mostly perpendicular to c, with 43% of its kinetic energy on Sr, 31% on F and 26% on Co. Under 40 cm⁻¹ the fit can be off by tens of cm⁻¹, and can hide a weak instability. A mode can be low because its atoms are heavy, so these shares needn't show which atom is held most loosely.", "A separate calculation of its harmonic spectrum, by frozen waves, found no imaginary mode at its own wavevectors.", "The remaining notes are on the crystal's structure and ground state.", "The magnetic order is undecided, since the lowest states are too close to rank with confidence."]}, "run_times": {"this_property": ["Drawing of randomly displaced supercells: 1 s on 4 vCPUs (AMD EPYC).", "r²SCAN+U single point, 86 runs (spin-polarised): from 10 s (36 atoms, 2×2×2 k-mesh) to 45 s (45 atoms, 12 k-points) on 16 vCPUs (AMD EPYC), summing to 36 min.", "r²SCAN+U single point, 18 runs (27 atoms, spin-polarised): from 36 s to 60 s (both of those: 12 k-points) on 4 vCPUs (AMD EPYC), summing to 14 min.", "PBEsol+U single point, 5 runs (9 atoms, spin-polarised): from 6 s (81 k-points) to 13 s (7×7×7 k-mesh) on 4 vCPUs (AMD EPYC), summing to 43 s.", "PBEsol+U search for the lowest filling of the orbitals, 2 runs (9 atoms, 3×3×3 k-mesh, spin-polarised, light settings): 4 to 12 s each on 4 vCPUs (AMD EPYC).", "PBEsol+U relaxation (9 atoms, 81 k-points, spin-polarised, 6 steps): 13 s on 4 vCPUs (AMD EPYC).", "PBEsol+U single point with band energies, 2 runs (9 atoms, 7×7×7 k-mesh, spin-polarised): 13 s (bands at 3 k-points) and 22 s (bands at 66 k-points) on 4 vCPUs (AMD EPYC).", "PBEsol+U DFPT permittivity and Born charges with their ground state (9 atoms, 81 k-points, spin-polarised): 98 s on 4 vCPUs (AMD EPYC).", "phono3py and FourPhonon, phonon Boltzmann transport with three-phonon scattering and randomly sampled four-phonon processes, after a fit of force constants to given forces (9 atoms, 1,331 three-phonon q-points): 4.5 min on 16 vCPUs (AMD EPYC).", "Together these used 12 vCPU-hours."]}}